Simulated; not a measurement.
{"step": "Ir(CH2CHCHCH2)* → Ir(CH2CHCCH2)* + H*", "face": "Ir(111)", "about": "Part of a network of reactions for the thermal atomic layer deposition of Ir on itself. The slab was cut from the crystal at rev-vdW-DF2's lattice (a = 3.859 Å), and is 11.1 Å thick, with its lowest 67% of atoms held. In rev-vdW-DF2's tests of this slab with Cl, CO and an adatom, a finer k-mesh than the energies' moved an energy of adsorption by up to 0.02 eV (1.0%), a wider cell (where the site was the same) by 0.05 eV (2.3%), and more held layers by 0.06 eV (2.9%), where the percentages are of those energies' mean size.", "method": "Plane-wave PAW DFT in our DFT code. rev-vdW-DF2 made the structures and vibrations, from starts that learned potentials proposed, and r²SCAN+rVV10, optB88-vdW and RPBE are single points on those structures. optB88-vdW is close kin to rev-vdW-DF2, so their agreement shows little, and RPBE has no dispersion, so it binds large fragments too weakly. A star marks what is adsorbed. Each fragment is alone in its cell on a clean face, where a film that grows is crowded and rough. Energies are electronic, with no zero-point energy unless they say so. The slab is Ir96, with its lowest 64 atoms held, in a cell of 1.03 nm² by 30 Å, with a dipole correction. Its k-mesh is 2×2 shifted for structures and 3×3 shifted for energies, which are extrapolated from a Gaussian smearing of 0.2 eV. Each energy had a search for lower electronic states. rev-vdW-DF2's also tested for a magnet, and the other methods have spin only where it found one. Wavenumbers are with the slab held still, so by the reduced mass the stretch of a bond to one of its atoms is too low, by up to about half where that atom is much the lighter. Reactants and products are each at their lowest found, and apart, from runs that aren't among those timed here. Atoms count as bonded within 1.22 times the sum of their covalent radii plus 0.1 Å, and hollows of different stacking aren't told apart.", "search": "The learned potential PET-MAD began 18 scans and 40 guesses with the bonds half made, and refined the lowest, which it also tried at 24 other places. Another learned potential climbed from 32 copies of the lowest tops. DFT tried 3 of the lowest paths, and a lower one may exist. Moves between sites and conformers are taken to be faster than the step. One calculator jumped between all these structures, which is the likely cause of any warning on its trajectory's energy.", "known_errors": ["Against 15 barriers of small molecules on Ru, Rh, Ir and NiAl, derived from measurements (three are those of functionals that match molecular beams, one of them RPBE), the mean absolute error was 0.41 eV (46% of the mean size) in rev-vdW-DF2, 0.50 (55%) in r²SCAN+rVV10, 0.35 (39%) in optB88-vdW and 0.16 (18%) in RPBE. On average rev-vdW-DF2 put the 7 from the gas 0.56 eV (77%) too low, the 5 splittings on the surface 0.29 eV (31%) too low and the 3 recombinations 0.28 eV (22%) too high. In rev-vdW-DF2, 29 differences between them of over 0.2 eV (0.87 on average) were 58% off, and 86% had the right sign. So rev-vdW-DF2 missed our pass mark (0.2 eV and 25%, with differences under 50% off and 85% right in sign). RPBE met it. Trends between faces are barely tested. No measured case had a halogen, a precursor or a large ligand, or was on Mo or a silicide.", "In all 26 whole reactions that were checked against tabulated enthalpies (of metal halides, carbonyls and RuO₄), all four methods put the way from the gaseous precursor to the film too far uphill, by a mean 1.6 to 1.9 eV a molecule (47% to 57% of the mean size). Their spread doesn't show this error, and how it's shared among the steps is unknown.", "A random 162 steps were searched again on PET-MAD alone, about three times as hard and from another seed. In rev-vdW-DF2 its top was over 0.1 eV lower (about 14% of a typical barrier) in 24, and that much higher in 11. Only 10 of the lower ones were converged saddles that lead to the products, and those were at most 0.5 eV lower.", "As a test of the program alone, VASP made r²SCAN+rVV10 single points on the same structures for 1099 steps of smaller fragments without spin. Its barriers differed from our DFT code's by a mean 0.004 eV (0.6% of their mean size), and by at most 0.03."], "outcome": "The top is a saddle that was converged on DFT's forces, with a negative curvature along its mode. DFT relaxations from its two sides gave the structures before and after it. Those could stop at 0.05 eV/Å, so either may be a shelf and no true minimum.", "top_above_the_reactants_eV": {"rev-vdW-DF2": 0.85, "r²SCAN+rVV10": 0.79, "optB88-vdW": 1.0, "RPBE": 1.35, "range": "0.56 eV, 56% of their mean size (0.21 eV without RPBE)"}, "reaction_energy_eV": {"rev-vdW-DF2": 0.17, "r²SCAN+rVV10": 0.08, "optB88-vdW": 0.24, "RPBE": 0.6, "range": "0.52 eV, 191% of their mean size (0.16 eV without RPBE)", "signs": "agree"}, "rates": {"about": "By transition-state theory, at kT/h over the highest in free energy of the top and the two sides, with no tunnelling, diffusion or count of equivalent paths. Where two fragments meet, a constant is per site, and is to be multiplied by both coverages. The adsorbate's atoms vibrate harmonically on a rigid slab, with imaginary modes and those under 50 cm⁻¹ raised to that, which understates the entropy of what is loosely bound.", "°C": [200, 300, 400], "forward": {"rev-vdW-DF2_zero_point_change_to_the_top_eV": -0.17, "rev-vdW-DF2_prefactor_over_the_top_at_300_°C_per_s": "4.4e+11", "log10_rate_constant_per_s": {"rev-vdW-DF2": [4.4, 5.7, 6.6], "r²SCAN+rVV10": [5.0, 6.2, 7.0], "optB88-vdW": [2.8, 4.4, 5.5], "RPBE": [-1.0, 1.3, 2.8], "range": [6.0, 4.9, 4.2], "range_without_RPBE": [2.2, 1.8, 1.5]}}, "backward": {"rev-vdW-DF2_zero_point_change_to_the_top_eV": -0.01, "rev-vdW-DF2_prefactor_over_the_top_at_300_°C_per_s": "3.7e+12", "log10_rate_constant_per_s": {"rev-vdW-DF2": [5.4, 6.7, 7.6], "r²SCAN+rVV10": [5.1, 6.4, 7.4], "optB88-vdW": [4.6, 6.0, 7.0], "RPBE": [4.7, 6.1, 7.0], "range": [0.8, 0.7, 0.6], "range_without_RPBE": [0.8, 0.7, 0.6]}}}, "in_rev-vdW-DF2": {"apart": {"Ir(CH2CHCHCH2)*": "Ir to 3 Ir", "Ir(CH2CHCCH2)*": "Ir to 3 Ir; C to 1 Ir (×2)", "H*": "H to 1 Ir"}, "along_the_path": {"before": {"eV_against_the_top_on_the_structures_mesh": -0.2, "parting_C5–H6_Å": 1.11, "bonded": "Ir to 3 Ir; C to 1 Ir (×2)"}, "top": {"eV_against_the_top_on_the_structures_mesh": 0.0, "parting_C5–H6_Å": 1.45, "bonded": "Ir to 3 Ir; C to 1 Ir; C to 2 Ir; H to 1 Ir"}, "after": {"eV_against_the_top_on_the_structures_mesh": -0.41, "parting_C5–H6_Å": 2.69, "bonded": "Ir to 3 Ir; C to 1 Ir; C to 2 Ir; H to 2 Ir"}}, "at_the_top": {"bonds_to_the_slab_Å": {"Ir1–Ir(s)": [2.4, 2.51, 2.7], "C2–Ir(s)": [2.1], "C5–Ir(s)": [2.2, 2.22], "H6–Ir(s)": [1.67]}, "own_bonds_Å": {"C2–C5": 1.49, "Ir1–C7": 2.07, "C5–C7": 1.5, "Ir1–C9": 2.16, "C7–C9": 1.43}, "bader_charge_e": -0.12, "bader_charges_e": {"Ir1": 0.15, "C2": -0.1, "C5": -0.17, "C7": -0.09, "C9": -0.13}, "work_function_eV": {"clean": 5.75, "with_it": 4.75}, "d_band_centre_of_the_bonded_atoms_when_clean_eV": -2.13, "largest_move_of_a_slab_atom_Å": 0.2, "wavenumbers_cm-1": "570i 75 104 118 152 185 222 323 385 432 519 534 603 662 711 715 840 889 898 1011 1021 1063 1098 1190 1326 1383 1425 1925 2934 2984 2998 3009 3094", "structure_Å": "Ir1 0.00 0.00 1.92; C2 1.32 3.94 2.08; H3 0.42 4.29 2.61; H4 2.23 4.32 2.56; C5 1.33 2.47 1.85; H6 2.72 2.07 1.83; C7 0.86 1.57 2.97; H8 0.13 2.10 3.61; C9 1.45 0.37 3.48; H10 1.18 0.06 4.49; H11 2.44 0.04 3.14; Ir(s) -1.60 -0.38 0.03; Ir(s) 1.39 -0.41 0.01; Ir(s) -0.09 2.08 0.20; Ir(s) 1.26 4.47 0.05; Ir(s) 2.66 2.04 0.16"}}, "run_times": ["a search for a fragment's poses with the learned potential PET-MAD (107 atoms): 844 s on 16 vCPUs (Intel Xeon).", "a search for a step's saddles with the learned potential PET-MAD (107 atoms): 958 s on 16 vCPUs (AMD EPYC).", "rev-vdW-DF2 search for a saddle and its ends in our DFT code, with the learned potential PET-MAD choosing the steps (107 atoms): 2,507 s on 16 vCPUs (Intel Xeon).", "rev-vdW-DF2 relaxation of a slab in our DFT code (96 atoms): 58 s on 16 vCPUs (AMD EPYC).", "rev-vdW-DF2 single point on a slab in our DFT code, with a search for lower electronic states, 3 runs (96 to 107 atoms): 37 to 892 s each on 16 vCPUs (AMD EPYC).", "r²SCAN+rVV10 single point on a slab in our DFT code, with a search for lower electronic states, 2 runs (96 to 107 atoms): 237 to 276 s each on 16 vCPUs (AMD EPYC).", "optB88-vdW single point on a slab in our DFT code, with a search for lower electronic states, 2 runs (96 to 107 atoms): 70 to 89 s each on 16 vCPUs (AMD EPYC).", "RPBE single point on a slab in our DFT code, with a search for lower electronic states, 2 runs (96 to 107 atoms): 52 to 78 s each on 16 vCPUs (AMD EPYC).", "searches for saddles and their ends with a learned potential, and not DFT (107 atoms): 19 s on one shared H100.", "rev-vdW-DF2 force constants of an adsorbate by finite differences in our DFT code, 2 runs (107 atoms): 872 to 878 s each on 16 vCPUs (AMD EPYC)."]}